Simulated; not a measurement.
{"formula": "CoPtCu", "space_group": "Pmmn", "property": "relaxed structure and formation energy", "method": {"name": "r²SCAN", "program": "dft", "known_error": "On magnetic metals in our tests, it missed measured formation enthalpies by 0.08 eV per atom and volumes by 2% on average. Its competing phases and elements may have used any of our builds. Put on one zero, their energies agreed within 0.13 meV per atom in nine of ten, but about one magnetic run in fifty ended in another state."}, "notes": ["A learned potential took the relaxation's first steps, and DFT finished it. No distortion of lower symmetry was looked for, except any that an order of spins or orbitals brings, so the crystal may be unstable against one.", "The values with spin–orbit coupling rest on a further run, with no atom moved and the spins started along c. All the others leave it out.", "The hull is built from a list of measured and predicted phases of these elements, in the same method. Most of those were relaxed by a learned potential and then loosely by DFT, which in a few left the potential's cell as it was.", "In our tests the cohesive energies of 22 transition metals missed by 0.4 eV per atom on average, and a compound carries its elements' errors in proportion.", "The states at the Fermi level are averaged over about 0.1 eV.", "The formation energy is relative to ferromagnetic fcc Co (lower in r²SCAN than its usual form), fcc Pt and fcc Cu.", "Our list of phases has no other structure of this formula, so none was compared.", "r²SCAN puts the magnetic metals Cr, Fe and Co too low in energy beside many of their compounds, so one that has been made can seem unstable, most of all where that element is among its competing phases. In our tests, the formation energies of CoSb, Co₂P, Zr₂Co, HfCo₂, FeGe, FeSi and Cr₃Si lay about 0.1 to 0.2 eV per atom above measured ones, but those of Pt's alloys with Cr or Fe (CrPt₃, FePt, FePt₃ and Fe₃Pt) lay about as far below.", "r²SCAN can give a metal moments that are too large, or that the real one lacks, and can choose the wrong order."], "caution": "Some of these results are doubtful; see the notes after them.", "structure": {"origin_choice": 2, "cell": {"a": 2.719, "b": 3.452, "c": 8.152}, "sites": [["Co", "2a", 0.25, 0.25, 0.072], ["Pt", "2a", 0.25, 0.25, 0.7525], ["Cu", "2a", 0.25, 0.25, 0.4228]], "relaxed_in": "r²SCAN", "before_relaxation": {"source": "a calculated one from the Alexandria database", "space_group": "Pmmn", "origin_choice": 2, "cell": {"a": 2.685, "b": 3.613, "c": 8.063}, "sites": [["Co", "2a", 0.25, 0.25, 0.072], ["Pt", "2a", 0.25, 0.25, 0.7543], ["Cu", "2a", 0.25, 0.25, 0.4206]]}}, "values": {"formation_energy_eV_per_atom": -0.088, "energy_above_hull_meV_per_atom": 61, "cohesive_energy_eV_per_atom": 4.85, "band_gap_eV": 0.0, "states_at_fermi_level_per_eV_per_atom": 0.63, "unenhanced_sommerfeld_coefficient_mJ_per_K2_per_mol_of_atoms": 1.49, "density_g_per_cm3": 13.79, "volume_Å3_per_atom": 12.75, "magnetic_order": "antiferromagnetic", "kind_of_order_is_decided_in_this_method": false, "net_moment_μB_per_formula_unit": 0.0, "formation_energy_with_spin_orbit_eV_per_atom": -0.079, "band_gap_with_spin_orbit_eV": 0.0, "states_at_fermi_level_with_spin_orbit_per_eV_per_atom": 0.64, "dimensions_of_bonding": 3, "is_polar": false, "nearest_neighbours_Å": {"Co–Co": 2.49, "Cu–Cu": 2.53, "Co–Pt": 2.6}, "neighbours": {"Co": "6 Co (4 at 2.49 and 2 at 2.72 Å), 5 Pt (1 at 2.60 and 4 at 2.62 Å) and 1 Cu at 2.86 Å [cuboctahedron]", "Pt": "5 Co (1 at 2.60 and 4 at 2.62 Å), 5 Cu (4 at 2.62 and 1 at 2.69 Å) and 2 Pt at 2.72 Å [cuboctahedron]", "Cu": "6 Cu (4 at 2.53 and 2 at 2.72 Å), 5 Pt (4 at 2.62 and 1 at 2.69 Å) and 1 Co at 2.86 Å [cuboctahedron]"}, "lowest_mixture_of_other_formulas": [{"formula": "Co3Pt", "space_group": "P6_3/mmc", "share_of_atoms": 0.444, "formation_energy_eV_per_atom": -0.117, "structure_is_from": "the Materials Project"}, {"formula": "PtCu", "space_group": "R-3m", "share_of_atoms": 0.333, "formation_energy_eV_per_atom": -0.184, "structure_is_from": "the Materials Project"}, {"formula": "PtCu3", "space_group": "Pm-3m", "share_of_atoms": 0.222, "formation_energy_eV_per_atom": -0.158, "structure_is_from": "the Materials Project"}], "energy_above_that_mixture_meV_per_atom": 61}, "notes_on_the_results": {"notes": ["The magnetic order is undecided, since the lowest states are too close to rank with confidence."]}, "run_times": {"relaxation_and_ground_state": ["The learned potential PET-OMat, first guess at the structure, which DFT may not use (6 atoms): 8 s on 4 vCPUs (AMD EPYC).", "r²SCAN single point, 7 runs (6 atoms): from 7 s (120 k-points, spin-polarised) to 92 s (1,170 k-points, spin-polarised) on 4 vCPUs, summing to 4.0 min.", "r²SCAN single point, 10 runs (spin-polarised): from 10 s (12 atoms, 288 k-points, light settings) to 49 s (24 atoms, 144 k-points, light settings) on 16 vCPUs, summing to 4.3 min.", "r²SCAN relaxation, 8 runs (spin-polarised): from 11 s (6 atoms, 480 k-points, 5 steps) to 38 s (6 atoms, 1,170 k-points, 5 steps) on 16 vCPUs, summing to 2.5 min.", "r²SCAN single point with band energies (12 atoms, 572 k-points, bands at 268 k-points, spin-polarised): 32 s on 16 vCPUs (AMD EPYC).", "r²SCAN single point with density of states (12 atoms, 126 k-points, 1,008-point k-mesh for the density of states, spin-polarised): 14 s on 16 vCPUs (AMD EPYC).", "r²SCAN+SOC single point with density of states (12 atoms, 126 k-points, 1,008-point k-mesh for the density of states): 54 s on 16 vCPUs (AMD EPYC).", "Together these used 2.6 vCPU-hours."]}}